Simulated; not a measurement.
{"material": "amorphous W₅₈Ta₃₇Y₅", "family": "amorphous metals", "design": {"base": "W", "second": "Ta", "second_percent": 37, "third": "Y", "third_percent": 5, "fourth": null, "fourth_percent": 0}, "nominal_atomic_percent": {"Ta": 37.0, "W": 58.0, "Y": 5.0}, "method": "The learned potential PET-MAD-S 1.6 cooled 6 melts of about 100 atoms (starting temperature 3000 to 3500 K) at 25 to 210 K/ps, with its pressure corrected to DFT's, to 45% of their starting temperature, and then to 300 K in a few ps. r²SCAN then relaxed each glass's atoms and volume at 0 K. So fast a quench leaves more disorder than a real glass has, and the composition may really crystallise or unmix. VASP then calculated the cells in r²SCAN at one k-point, without spin. A cell counts as relaxed if no force is over 0.15 eV/Å. For the moduli, our DFT code relaxed the atoms of each cell further, to a tolerance of 0.01 eV/Å, in r²SCAN at one k-point, at VASP's volume and with spin treated as in VASP. In the cells that gave moduli, no atom moved by more than 0.03 Å. Our DFT code then relaxed the atoms again under each of six strains, at ±1%. A cell gives no moduli if an atom then moves by over 0.15 Å. The cells that stay elastic may be stiffer than the others. A standard error from two or three cells can be far too small. One k-point is coarse for a metal, so a finer mesh could move the moduli either way. The moduli are Voigt's averages, an upper bound. Neighbours are counted within the mean of their solid-angle shells, and their means are over the atoms. The mean bond length is over all those pairs. The check against measurements used each kind of bond's median instead, and not this mean. In the list of neighbours alone, the pairs of Y with any metal are instead counted up to the first minimum in each pair's radial distribution function, pooled over our metallic glasses: 4.26 Å for Ta–Y, 4.20 Å for W–Y and 4.48 Å for Y–Y. Those minima are broad, and cutoffs that were 0.1 Å shorter would lower the count around Y by 3%. The longest of those pairs needn't touch. The solid-angle shells leave out a large atom's furthest neighbours, so the mean coordination number is under this list's average of 13.0, and the mean bond length is shorter than it would be over this list's pairs. Counts up to those minima weren't in the check against measurements. The formation energy is from the elements' crystals and molecules, whose runs had their own cutoff and k-meshes, with no correction.", "check_against_measurements": {"summary": "Against measurements on amorphous metals, this method's mean error, and its root-mean-square error in a change, were: density 3% high and 9% (31 cases); Young's modulus 9% low and 17% (58 cases, and 2 with no value). Over amorphous materials of all sorts, they were 1% high and 2% for 50 bond lengths, and 1% high and 13% for 53 coordination numbers. No formation energy or thermal conductivity was compared. Magnetisations were compared almost only for alloys rich in Fe, Co and Ni. The spins start parallel, so a dilute alloy can keep a moment here and really be no ferromagnet, as Co₄₅Y₅₅ did, with 0.12 T. Moduli for which DFT relaxed the atoms under strain, as here, weren't compared with measurements. In those that were, a learned potential proposed how the atoms shift, which relaxes them less fully, and so gives stiffer values. So this record's method is probably further below measured moduli, on average, than that comparison shows.", "properties": {"density": {"bar": "missed, with an error in a change of 9%, against a bar of 5.5% and 80% for predicting no change", "least_change_taken_as_resolved": "10%"}, "Young's modulus": {"bar": "unchecked", "least_change_taken_as_resolved": "22%"}}}, "density_g_per_cm3": {"mean": 16.497, "standard_error": 0.032, "cells": 6}, "youngs_modulus_gpa": {"mean": 135.815, "standard_error": 10.008, "cells": 3}, "mean_coordination": {"mean": 12.713, "standard_error": 0.049, "cells": 6}, "mean_bond_length_angstrom": {"mean": 2.986, "standard_error": 0.002, "cells": 6}, "formation_energy_ev_per_atom": {"mean": 0.312, "standard_error": 0.008, "cells": 6}, "reuss_lower_bound_on_youngs_modulus_gpa": 122.704, "neighbours": {"Ta": {"Ta": {"number": 4.64, "median_distance_angstrom": 3.026}, "W": {"number": 7.707, "median_distance_angstrom": 2.936}, "Y": {"number": 0.748, "median_distance_angstrom": 3.319}}, "W": {"Ta": {"number": 4.917, "median_distance_angstrom": 2.936}, "W": {"number": 6.908, "median_distance_angstrom": 2.87}, "Y": {"number": 0.761, "median_distance_angstrom": 3.305}}, "Y": {"Ta": {"number": 5.533, "median_distance_angstrom": 3.319}, "W": {"number": 8.833, "median_distance_angstrom": 3.305}, "Y": {"number": 1.933, "median_distance_angstrom": 3.525}}}, "notes_on_the_results": {"remarks": ["4 of the 6 melts showed Bragg peaks at first, and ended amorphous only when cooled again, faster.", "Cell 1 gave no elastic constants. An atom moved by over 0.15 Å under a strain of 1%, which doesn't count as elastic.", "Cell 3 gave no elastic constants. An atom moved by over 0.15 Å under a strain of 1%, which doesn't count as elastic.", "Cell 4 gave no elastic constants. An atom moved by over 0.15 Å under a strain of 1%, which doesn't count as elastic."]}, "run_times": ["melt and quench on the learned potential PET-MAD-S 1.6, 6 runs (100 atoms): 3,498 to 9,955 s each on 4 vCPUs (AMD EPYC, Intel Xeon).", "tight r²SCAN relaxation in our DFT code, 6 runs (100 atoms): 35 to 88 s each on 16 vCPUs (AMD EPYC, Intel Xeon).", "r²SCAN relaxations in our DFT code at a strain of each sign, 24 runs (100 atoms): 67 to 186 s each on 16 vCPUs (AMD EPYC, Intel Xeon)."]}